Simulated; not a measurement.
{"formula": "CsHgCl3", "space_group": "P3_2", "property": "Bader charges", "method": {"name": "r²SCAN+rVV10, with Bader's analysis of the density", "program": "our DFT code", "known_error": "In our tests on over 100 crystals, our DFT code's and VASP's mean charges of an element differed by 0.01 e in the median, and by about 0.3 e at most, in perchlorates, where our DFT code's match a calculation with all the electrons."}, "notes": ["Sites are numbered by element in the order of the structure's list, and are given only where an element's atoms differ by 0.05 e or more.", "A Bader charge is not an oxidation state: in a salt it's usually smaller, and in an alloy it also counts how the atoms share the space.", "Our own script averages the atoms' charges, and gives any maximum of the density on a bond between two like atoms of a non-metal or metalloid to those atoms.", "The values leave out spin–orbit coupling.", "The remaining notes are on the crystal's structure and ground state.", "The gap of a halide in r²SCAN+rVV10 is typically 25 to 35% too narrow, by our tests."], "values": {"mean_charges_e": {"Cs": 0.89, "Hg": 0.92, "Cl": -0.6}, "charges_of_unlike_sites_e": {"Cl1": -0.57, "Cl2": -0.67, "Cl3": -0.57, "Cl4": -0.57, "Cl5": -0.67, "Cl6": -0.56, "Cl7": -0.57, "Cl8": -0.67, "Cl9": -0.57}, "mean_basin_volumes_Å3": {"Cs": 39.3, "Hg": 20.1, "Cl": 31.6}}, "structure": {"cell": {"a": 13.122, "c": 9.302}, "sites": [["Cs", "3a", 0.1014, 0.2234, 0], ["Cs", "3a", 0.1073, 0.5573, 0.6495], ["Cs", "3a", 0.4371, 0.2155, 0.6407], ["Hg", "3a", 0.1098, 0.5563, 0.1511], ["Hg", "3a", 0.1119, 0.8885, 0.8198], ["Hg", "3a", 0.4463, 0.222, 0.1513], ["Cl", "3a", 0.1019, 0.0446, 0.6923], ["Cl", "3a", 0.1073, 0.3872, 0.318], ["Cl", "3a", 0.1229, 0.7586, 0.9961], ["Cl", "3a", 0.2657, 0.5729, 0.9962], ["Cl", "3a", 0.2842, 0.223, 0.3315], ["Cl", "3a", 0.2976, 0.0809, 0.9913], ["Cl", "3a", 0.4187, 0.3967, 0.9769], ["Cl", "3a", 0.469, 0.0613, 0.3054], ["Cl", "3a", 0.6127, 0.3863, 0.266]], "relaxed_in": "r²SCAN+rVV10", "starting_structure": "a calculated one from the Materials Project"}, "ground_state": {"method": "r²SCAN+rVV10", "program": "our DFT code", "energy_above_hull_meV_per_atom": 0, "magnetic_order": "none"}, "run_times": {"this_property": ["Our DFT code, r²SCAN+rVV10 single point with Bader charges (45 atoms, 36 k-points): 72 s on 16 vCPUs (AMD EPYC)."]}}